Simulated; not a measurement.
{"formula": "Sr2LaYS4", "space_group": "P2/m", "property": "plasma frequency and Fermi velocity", "method": {"name": "r²SCAN+rVV10", "program": "The DFT code and BoltzTraP2 26.3.1", "known_error": "In our tests on 28 metals, its plasma frequencies missed the measured ones by 13% in the median and were mostly too high, most of all in the magnets Fe and FeSn, at 1.7 and 2.6 times the measured."}, "notes": ["BoltzTraP2 interpolated the bands from 2124 irreducible k-points. The sums over the Fermi surface are at 300 K, without spin–orbit coupling. The plasma frequency is Drude's, unscreened. All electrons are taken to have one mean free path λ, which isn't calculated. Correlations that make electrons heavier are left out."], "values": {"plasma_frequency_eV": 4.04, "rms_fermi_velocity_1e5_m_per_s": 6.42, "resistivity_times_mean_free_path_1e-16_ohm_m2": 20.4, "lowest_plasma_frequency_eV": 3.58, "highest_plasma_frequency_eV": 4.38, "resistivity_times_mean_free_path_along_best_axis_1e-16_ohm_m2": 18.0, "resistivity_times_mean_free_path_along_worst_axis_1e-16_ohm_m2": 24.6}, "structure": {"cell": {"a": 7.109, "b": 4.095, "c": 7.211, "beta": 109.11}, "sites": [["Sr", "1a", 0, 0, 0], ["Sr", "1e", 0.5, 0.5, 0], ["La", "1f", 0, 0.5, 0.5], ["Y", "1g", 0.5, 0, 0.5], ["S", "2m", 0.2574, 0, 0.7411], ["S", "2n", 0.2646, 0.5, 0.2656]], "relaxed_in": "r²SCAN+rVV10", "starting_structure": "a calculated one from the Alexandria database"}, "ground_state": {"method": "r²SCAN+rVV10", "program": "dft", "energy_above_hull_meV_per_atom": 53, "magnetic_order": "none"}, "notes_on_the_results": {"notes": ["The plasma frequency is 4.38 eV at 4° from a, 4.13 along b and 3.58 at 4° from the normal to the ab plane, with a root mean square of 4.04. On their own k-mesh, these sums have 0.38 states per eV and atom at the Fermi level.", "The resistivity times λ is 18.0 × 10⁻¹⁶ Ω m² at 4° from a, 19.7 along b and 24.6 at 4° from the normal to the ab plane, with a harmonic mean of 20.4."]}, "run_times": {"this_property": ["r²SCAN+rVV10 single point with band energies, 7 runs (8 atoms, 240 k-points): from 9 s (bands at 113 k-points) to 26 s (bands at 2,124 k-points) on 16 vCPUs (AMD EPYC), summing to 91 s.", "BoltzTraP2, band interpolation and Boltzmann transport, 4 runs (8 atoms): from 5 s (3 bands, 113 irreducible k-points) to 28 s (4 bands, 2,124 irreducible k-points) on 4 vCPUs, summing to 48 s.", "Together these used 27 vCPU-minutes."]}}